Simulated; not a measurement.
{"formula": "Tl2SrThCl8", "space_group": "Pmmm", "property": "orbital make-up of the electronic states", "method": {"name": "r²SCAN+rVV10, with Löwdin's projections of the states", "program": "our DFT code", "known_error": "In our tests on 61 crystals, our DFT code and VASP agreed within 0.05 eV on a centre and 1 point on a share nine times in ten, but another choice of orbitals often changes a share by 10 to 60% of itself, and typically moves a centre by 0.1 eV, or by 0.3 for an early metal's d and 0.7 for a metal's p."}, "notes": ["Our DFT code projects the states on free atoms' orbitals, made orthogonal by Löwdin's method, and our own script averages over energy, so counts and shares are approximate.", "A shell's centre is the mean energy of the middle 80% of its filled states, over all its element's atoms, and its marks are the means around their 10% and 90% points. Its count includes its share of the bonds, so a formally empty shell has one too.", "Energies are from the valence-band top, and states are counted down to −12 eV, or −17 for Tl 6s, Tl 6p, Th 6d and Cl 3p. A shell may have gaps between its marks, so its centre is a mean and needn't be a level. Weight in a distant band can pull a mark far out, and the centre too.", "The shares of the highest filled and the lowest empty state are means over any states that are degenerate with them. Those within 0.3 eV can differ, since a flatter band nearby can outweigh that state.", "In reality the 5f states of Th are much changed by spin–orbit coupling and by correlation, which are left out, so their figures are only a rough guide.", "The rest of the states lies in shells that aren't named, such as most elements' outer s, or in no orbital, as between the atoms. Most metals' empty p shells aren't projected on, so their neighbours' counts and shares take in part of that weight.", "The empty d shell of Sr is projected on for the shares, and not for the counts.", "The d shells of Sr and Th are wide enough to take in part of the neighbours' states, so their weight in the filled states can be too high.", "The f shell of Th is empty in the free atom, so its count is mixed in from other states, and its weight in the filled states depends much on the projection.", "r²SCAN puts the empty f levels of Th too low, so their share of the lowest empty states can be too high.", "These states are calculated without spin–orbit coupling, which would split Th 5f, Th 6d and Tl 6p.", "The remaining notes are on the crystal's structure and ground state.", "Without spin–orbit coupling, the gap in r²SCAN+rVV10 of a halide of Tl or Pb is typically about 10% too narrow."], "structure": {"cell": {"a": 4.846, "b": 7.508, "c": 9.762}, "sites": [["Tl", "2q", 0, 0, 0.2388], ["Sr", "1f", 0.5, 0.5, 0], ["Th", "1h", 0.5, 0.5, 0.5], ["Cl", "2m", 0, 0.2679, 0], ["Cl", "2n", 0, 0.2909, 0.5], ["Cl", "4v", 0.5, 0.2811, 0.2712]], "relaxed_in": "r²SCAN+rVV10", "starting_structure": "a calculated one from the Alexandria database"}, "values": {"filled_shells": {"Tl 6s": {"electrons_per_atom": 2.0, "centre_eV": -2.87, "lower_mark_eV": -4.6, "upper_mark_eV": -0.3}, "Tl 6p": {"electrons_per_atom": 0.7, "centre_eV": null, "lower_mark_eV": null, "upper_mark_eV": -1.4}, "Th 6d": {"electrons_per_atom": 1.9, "centre_eV": null, "lower_mark_eV": null, "upper_mark_eV": -2.2}, "Th 5f": {"electrons_per_atom": 0.6, "centre_eV": -2.18, "lower_mark_eV": -3.4, "upper_mark_eV": -1.0}, "Cl 3p": {"electrons_per_atom": 5.5, "centre_eV": -2.24, "lower_mark_eV": -3.8, "upper_mark_eV": -1.0}}, "shares_within_0.3_eV_of_the_valence_band_top_percent": {"Cl 3p": 64, "Tl 6s": 33, "Tl 6p": 1, "Th 5f": 1, "the rest": 1}, "shares_within_0.3_eV_of_the_conduction_band_bottom_percent": {"Th 5f": 92, "Th 6d": 2, "Cl 3p": 2, "Tl 6p": 1, "the rest": 2}, "shares_of_the_highest_filled_state_percent": {"Cl 3p": 67, "Tl 6s": 32, "Tl 6p": 1}, "shares_of_the_lowest_empty_state_percent": {"Th 5f": 96, "Tl 6p": 1, "Sr 4d": 1, "Cl 3p": 1, "the rest": 2}}, "ground_state": {"method": "r²SCAN+rVV10", "program": "our DFT code", "energy_above_hull_meV_per_atom": 70, "magnetic_order": "none"}, "notes_on_the_results": {"notes": ["Part of Tl 6p lies far down, among the s bands, which pull its lower mark down to −14.4 eV, and can pull its centre too, which comes out at −5.04 eV, so neither is given as a value.", "Part of Th 6d lies far down, among the s bands, which pull its lower mark down to −14.6 eV, and can pull its centre too, which comes out at −5.21 eV, so neither is given as a value.", "The remaining notes are on the crystal's structure and ground state.", "The crystal's relaxation began in space group P2/m with 12 atoms in the primitive cell, and ended within 0.03 Å of the higher symmetry of space group Pmmm."]}, "run_times": {"this_property": ["Our DFT code, r²SCAN+rVV10 single point with density of states, 2 runs (12 atoms, 60 k-points, 576-point k-mesh for the density of states): 43 to 48 s each on 16 vCPUs (Intel Xeon).", "Of these, the runs added for the analysis of the shells (methods run: r²SCAN+rVV10) used 13 vCPU-minutes.", "Of these, the runs added for the analysis of the band edges (methods run: r²SCAN+rVV10) used 11 vCPU-minutes.", "A calculation may also rest on runs that weren't added for it."]}}